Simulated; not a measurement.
{"material": "amorphous SiO₂/largely crystalline HfO₂ with an oxide layer of 75% Mo and 25% Pa", "family": "dipole layers between amorphous silica and largely crystalline hafnia", "design": {"dopant": "Pa", "codopant": "Mo", "share": 75}, "added_cations_1e14_per_cm2": {"Mo": 5.44, "Pa": 1.81}, "method": "Learned potentials made this structure. NEP89 quenched the two films, and PET-MAD relaxed them, and then, with every mass set to 25 u, melted the middle of the stack at 5000 K, held it at 3200 K for 4.5 ps, cooled it to 1400 K in 9 ps and then to 100 K, and relaxed it. r²SCAN at 500 eV (PAW, Γ point, dipole correction) then relaxed it for up to 12 steps, towards 0.12 eV/Å. Atoms tagged 0 stayed where the potentials put them, and those tagged 2 moved as one body. The undoped stacks' and crystalline oxides' values were calculated beforehand in the DFT code, with the same PAW files. A threshold shift is the vacuum step of a blank, which is the same stack with a layer of HfO₂, less this stack's.", "check_against_measurements": "This method missed its check: for six elements, differences between mean shifts were 0.32 V off, where 0.25 was allowed and predicting no change gives 0.44. That supports a large change's direction, and not its size. The other quantities are unchecked. No measured shift was compared for Mo. No measured shift was compared for Pa.", "limits": "There is no silicon channel, gate metal or fixed charge, and the layer was put at the interface by hand. The potentials have no explicit long-range electrostatics. PET-MAD's energies favour large dipoles more than r²SCAN's do, so it probably exaggerates differences between layers. The slab's free faces can set its gap. The melt's height is fixed by an assumed volume for each oxide, which the added thickness mostly repeats.", "note": "This is one small glass. Its step scatters from glass to glass by 0.6 to 1.2 V, depending on the layer, so only the mean of many is a prediction. A state's shares are as the DFT code divides it among the atoms, and another division would give other shares.", "zero_of_the_shifts": "The blank only adds HfO₂ to HfO₂, which should shift nothing, yet its vacuum step lies 0.26 ± 0.05 V from that of the stack with no layer, for an unknown cause. So the zero of these shifts is unsure by about that much, and those from the blank were mostly more negative than the measured ones. This layer's mean shift is negative from the blank and positive from the stack with no layer, so the calculation doesn't show which way it moves a threshold.", "threshold_shift_of_all_cells_V": {"mean": -0.238, "standard_error": 0.08, "cells": 124, "mean_from_the_stack_with_no_layer": 0.026}, "r2SCAN": {"vacuum_step_hafnia_less_silica_eV": -0.05, "slab_gap_eV": 1.255, "highest_filled_state_shares": {"O": 0.95, "Si": 0.0, "Hf": 0.04, "Mo": 0.0, "Pa": 0.0}, "lowest_empty_state_shares": {"O": 0.39, "Si": 0.01, "Hf": 0.0, "Mo": 0.59, "Pa": 0.01}, "threshold_shift_V": -1.572, "largest_force_left_eV_per_angstrom": 0.111, "dopants": {"Mo": {"effective_coordination_number": 4.2, "oxygen_bond_angstrom": 1.796, "share_of_its_oxygens_on_Si": 0.28, "share_of_its_oxygens_on_Hf": 0.24}, "Pa": {"effective_coordination_number": 4.97, "oxygen_bond_angstrom": 2.144, "share_of_its_oxygens_on_Si": 0.09, "share_of_its_oxygens_on_Hf": 0.55}}, "Si_O_Si_bridges": 43, "oxygens_on_one_Si": 10, "O_O_bonds": 0}, "structure_from_the_learned_potentials": {"cell_angstrom": [10.5, 10.5, 30.0], "elements": "O Si O Si O O O Si Si Si Si O O O O O O O Si O O O O O O O O Si Si O O O Si Si Si Si O O O O O Si O Si Si O O Si O O O Si Si Si O O Si O O O O O O O O O O Si Si O O Si O O O O Hf O Hf O Hf O O O O O O O Hf O O O O Hf O Hf Hf Hf Hf Hf O O O O O O O O Hf Hf O O O O O O O O Hf Hf O O Hf O Hf O O Hf O Hf O Hf O O Hf O Hf O Hf Hf O Hf O O O O Mo Pa O O O O Mo O O O O O Mo O O O Mo Pa O Mo O O O O O O O O Mo", "tags": "1110001101110111100011001101110100101100111100011110000000010000010000011221121111111212211212212211222212111121112221121222222221121121221211221111111111111111111111111111111", "positions_angstrom": [[5.384, 6.455, 11.407], [2.456, 1.744, 12.155], [6.827, 2.518, 9.756], [8.991, 2.382, 6.11], [5.299, 9.043, 7.01], [9.316, 6.219, 5.024], [2.3, 0.269, 12.838], [9.662, 1.611, 10.62], [4.609, 7.704, 7.592], [0.647, 4.094, 12.992], [7.074, 2.487, 11.352], [1.826, 9.871, 9.561], [9.418, 9.768, 7.372], [8.633, 2.219, 11.714], [6.945, 5.629, 9.464], [7.569, 6.364, 13.309], [4.305, 5.09, 9.394], [3.86, 3.095, 7.898], [1.38, 1.75, 6.469], [6.755, 5.609, 5.017], [3.951, 1.475, 17.389], [4.896, 7.579, 9.176], [10.026, 8.776, 5.023], [5.055, 3.831, 5.758], [6.19, 1.276, 12.061], [8.792, 0.847, 9.496], [8.08, 2.36, 7.464], [5.44, 6.158, 9.8], [9.876, 9.25, 15.519], [0.464, 4.901, 11.595], [10.437, 7.407, 7.222], [6.901, 2.496, 14.626], [5.292, 5.45, 5.69], [2.692, 6.386, 6.041], [2.57, 0.745, 9.156], [8.342, 5.941, 8.65], [0.074, 0.407, 11.175], [9.681, 5.378, 9.397], [0.071, 2.704, 6.383], [8.96, 0.892, 5.406], [1.819, 4.411, 9.382], [1.444, 9.417, 13.237], [2.166, 6.608, 17.309], [0.637, 9.499, 10.566], [9.948, 10.167, 5.874], [8.339, 5.241, 7.209], [8.464, 3.611, 5.191], [7.56, 1.502, 8.701], [10.391, 2.868, 9.94], [1.065, 8.65, 11.866], [1.12, 2.593, 12.542], [4.161, 2.634, 6.376], [5.199, 0.071, 7.524], [8.218, 5.172, 5.59], [0.951, 0.298, 5.871], [2.693, 2.35, 5.704], [10.4, 7.28, 5.591], [2.547, 5.174, 7.134], [3.906, 0.121, 8.503], [10.149, 8.598, 9.702], [8.208, 7.57, 8.491], [5.4, 6.366, 7.057], [3.919, 6.022, 5.007], [6.625, 0.3, 8.232], [1.715, 1.569, 8.033], [2.722, 1.614, 10.536], [4.995, 1.237, 6.398], [9.597, 8.398, 8.222], [3.162, 4.442, 8.462], [3.12, 7.67, 6.935], [1.366, 6.71, 5.19], [0.342, 4.424, 10.046], [9.04, 10.41, 16.264], [1.928, 9.695, 24.988], [1.929, 6.197, 24.993], [7.41, 8.533, 18.193], [4.264, 4.247, 20.85], [1.927, 2.694, 24.989], [2.449, 2.628, 17.976], [0.32, 6.167, 21.34], [10.134, 0.976, 20.402], [9.303, 5.167, 16.462], [1.665, 1.321, 19.455], [5.458, 6.346, 21.138], [0.392, 9.847, 21.392], [4.334, 4.447, 22.979], [6.452, 0.559, 18.622], [9.583, 4.453, 22.978], [3.079, 7.946, 24.564], [6.02, 9.497, 21.253], [7.894, 3.618, 19.823], [9.587, 7.945, 22.98], [0.133, 4.322, 19.078], [3.076, 0.945, 24.562], [6.854, 0.948, 23.176], [8.381, 6.989, 17.16], [0.493, 9.695, 23.459], [5.744, 6.197, 23.464], [3.501, 7.702, 20.977], [10.215, 8.012, 20.648], [9.58, 0.952, 22.976], [1.608, 4.447, 23.174], [9.62, 9.699, 24.927], [9.618, 2.7, 24.929], [9.423, 1.695, 18.521], [9.621, 6.197, 24.935], [9.942, 9.635, 19.141], [10.067, 7.201, 18.368], [8.404, 10.427, 18.163], [9.826, 3.445, 17.602], [6.858, 4.448, 23.173], [4.811, 9.014, 16.141], [0.908, 2.745, 16.774], [1.69, 7.773, 19.794], [4.33, 0.946, 22.979], [7.18, 6.196, 24.992], [4.37, 9.698, 24.937], [7.104, 6.033, 18.664], [2.711, 0.947, 21.182], [8.325, 0.947, 24.561], [8.343, 7.586, 20.676], [4.37, 6.194, 24.932], [8.33, 7.946, 24.563], [1.613, 7.946, 23.173], [3.076, 4.444, 24.563], [7.177, 2.699, 24.99], [6.86, 7.945, 23.175], [5.74, 2.698, 23.463], [7.179, 9.696, 24.99], [6.305, 0.927, 20.704], [5.229, 3.86, 18.972], [5.741, 9.696, 23.464], [0.636, 8.74, 16.415], [0.342, 2.65, 21.346], [0.491, 2.697, 23.46], [4.327, 0.88, 20.009], [8.328, 4.447, 24.562], [1.605, 0.946, 23.172], [1.233, 4.441, 20.731], [0.493, 6.198, 23.463], [5.734, 2.757, 21.376], [6.562, 7.761, 20.097], [4.335, 7.952, 22.982], [4.367, 2.696, 24.931], [2.753, 4.064, 19.309], [8.889, 7.955, 15.496], [3.453, 4.785, 14.903], [7.906, 4.723, 14.769], [7.364, 8.573, 11.579], [3.234, 4.016, 16.448], [2.748, 0.084, 15.549], [6.933, 5.974, 15.945], [6.904, 4.224, 18.595], [9.745, 4.121, 13.82], [3.849, 6.387, 15.167], [2.648, 8.555, 13.948], [3.714, 2.484, 12.848], [7.581, 3.421, 17.128], [5.549, 2.271, 13.518], [2.896, 5.765, 21.139], [6.471, 3.656, 12.284], [2.514, 9.39, 18.006], [3.938, 9.674, 14.77], [4.432, 10.148, 18.174], [1.88, 4.733, 13.873], [6.436, 7.522, 12.507], [5.381, 8.492, 13.521], [2.995, 9.532, 21.406], [4.972, 0.648, 14.265], [0.1, 9.653, 14.105], [2.911, 2.95, 21.504], [8.212, 0.589, 20.481], [5.03, 4.104, 14.294], [4.604, 8.213, 19.32], [1.32, 7.909, 17.937]]}, "structure_after_r2SCAN": {"cell_angstrom": [10.5, 10.5, 30.0], "elements": "O Si O Si O O O Si Si Si Si O O O O O O O Si O O O O O O O O Si Si O O O Si Si Si Si O O O O O Si O Si Si O O Si O O O Si Si Si O O Si O O O O O O O O O O Si Si O O Si O O O O Hf O Hf O Hf O O O O O O O Hf O O O O Hf O Hf Hf Hf Hf Hf O O O O O O O O Hf Hf O O O O O O O O Hf Hf O O Hf O Hf O O Hf O Hf O Hf O O Hf O Hf O Hf Hf O Hf O O O O Mo Pa O O O O Mo O O O O O Mo O O O Mo Pa O Mo O O O O O O O O Mo", "tags": "1110001101110111100011001101110100101100111100011110000000010000010000011221121111111212211212212211222212111121112221121222222221121121221211221111111111111111111111111111111", "positions_angstrom": [[5.429, 6.419, 11.426], [2.52, 1.698, 12.158], [6.82, 2.474, 9.762], [8.991, 2.382, 6.11], [5.299, 9.043, 7.01], [9.316, 6.219, 5.024], [2.343, 0.228, 12.82], [9.674, 1.595, 10.622], [4.609, 7.704, 7.592], [0.732, 4.044, 13.016], [7.068, 2.42, 11.358], [1.824, 9.869, 9.565], [9.418, 9.768, 7.372], [8.64, 2.205, 11.705], [6.939, 5.622, 9.445], [7.5, 6.159, 13.534], [4.3, 5.097, 9.394], [3.86, 3.095, 7.898], [1.38, 1.75, 6.469], [6.755, 5.609, 5.017], [4.239, 1.307, 17.536], [4.902, 7.573, 9.177], [10.026, 8.776, 5.023], [5.055, 3.831, 5.758], [6.262, 1.187, 12.102], [8.817, 0.844, 9.475], [8.08, 2.36, 7.464], [5.444, 6.154, 9.814], [10.218, 9.059, 15.693], [0.508, 4.866, 11.626], [10.437, 7.407, 7.222], [7.013, 2.488, 14.621], [5.292, 5.45, 5.69], [2.692, 6.386, 6.041], [2.569, 0.739, 9.158], [8.342, 5.941, 8.65], [0.071, 0.383, 11.184], [9.672, 5.366, 9.42], [0.071, 2.704, 6.383], [8.96, 0.892, 5.406], [1.814, 4.414, 9.374], [1.591, 9.336, 13.244], [2.648, 6.584, 17.55], [0.649, 9.48, 10.585], [9.948, 10.167, 5.874], [8.339, 5.241, 7.209], [8.464, 3.611, 5.191], [7.571, 1.49, 8.7], [10.409, 2.857, 9.957], [1.113, 8.626, 11.867], [1.193, 2.554, 12.545], [4.161, 2.634, 6.376], [5.199, 0.071, 7.524], [8.218, 5.172, 5.59], [0.951, 0.298, 5.871], [2.693, 2.35, 5.704], [10.4, 7.28, 5.591], [2.547, 5.174, 7.134], [3.906, 0.121, 8.503], [10.17, 8.586, 9.696], [8.208, 7.57, 8.491], [5.4, 6.366, 7.057], [3.919, 6.022, 5.007], [6.625, 0.3, 8.232], [1.715, 1.569, 8.033], [2.752, 1.603, 10.531], [4.995, 1.237, 6.398], [9.597, 8.398, 8.222], [3.162, 4.442, 8.462], [3.12, 7.67, 6.935], [1.366, 6.71, 5.19], [0.348, 4.416, 10.068], [9.392, 10.21, 16.463], [2.322, 9.519, 25.164], [2.323, 6.021, 25.168], [7.76, 8.364, 18.37], [4.639, 4.071, 21.027], [2.321, 2.519, 25.164], [2.744, 2.436, 18.165], [0.708, 5.999, 21.501], [10.499, 0.812, 20.611], [9.587, 4.963, 16.607], [2.016, 1.159, 19.653], [5.834, 6.19, 21.31], [0.774, 9.693, 21.573], [4.728, 4.271, 23.154], [6.81, 0.387, 18.778], [9.977, 4.277, 23.153], [3.473, 7.77, 24.74], [6.418, 9.33, 21.442], [8.21, 3.375, 19.902], [9.981, 7.769, 23.155], [0.513, 4.116, 19.231], [3.47, 0.77, 24.737], [7.248, 0.772, 23.351], [8.757, 6.84, 17.405], [0.887, 9.519, 23.634], [6.138, 6.021, 23.639], [3.867, 7.539, 21.166], [10.599, 7.846, 20.882], [9.974, 0.776, 23.152], [2.002, 4.271, 23.35], [10.014, 9.523, 25.102], [10.012, 2.524, 25.104], [9.771, 1.517, 18.714], [10.015, 6.021, 25.11], [10.343, 9.437, 19.302], [10.469, 7.02, 18.464], [8.787, 10.243, 18.375], [10.149, 3.256, 17.787], [7.252, 4.272, 23.348], [4.98, 8.919, 16.165], [1.192, 2.499, 16.959], [2.045, 7.667, 19.977], [4.724, 0.771, 23.154], [7.574, 6.021, 25.167], [4.764, 9.522, 25.112], [7.481, 5.835, 18.863], [3.103, 0.763, 21.365], [8.719, 0.772, 24.736], [8.735, 7.399, 20.782], [4.764, 6.018, 25.108], [8.724, 7.77, 24.738], [2.007, 7.77, 23.348], [3.47, 4.269, 24.738], [7.571, 2.523, 25.165], [7.254, 7.77, 23.35], [6.134, 2.522, 23.638], [7.573, 9.52, 25.165], [6.672, 0.757, 20.863], [5.572, 3.67, 19.114], [6.135, 9.52, 23.639], [1.03, 8.578, 16.53], [0.714, 2.482, 21.524], [0.885, 2.521, 23.635], [4.706, 0.636, 20.154], [8.722, 4.272, 24.738], [1.999, 0.77, 23.348], [1.611, 4.262, 20.905], [0.887, 6.022, 23.638], [6.102, 2.58, 21.538], [6.924, 7.609, 20.31], [4.729, 7.776, 23.157], [4.761, 2.52, 25.106], [3.123, 3.868, 19.49], [9.249, 7.747, 15.705], [3.507, 4.701, 14.998], [8.123, 4.581, 15.027], [7.632, 8.262, 11.687], [3.321, 3.959, 16.552], [2.924, -0.018, 15.567], [7.208, 5.824, 16.203], [7.228, 4.042, 18.694], [9.854, 4.06, 13.883], [3.898, 6.315, 15.215], [2.853, 8.497, 13.873], [3.801, 2.408, 12.834], [7.881, 3.216, 17.208], [5.621, 2.231, 13.551], [3.272, 5.595, 21.309], [6.42, 3.582, 12.254], [2.887, 9.322, 18.179], [4.112, 9.577, 14.797], [4.835, 9.98, 18.289], [1.957, 4.651, 13.924], [6.544, 7.354, 12.594], [5.563, 8.467, 13.542], [3.366, 9.354, 21.64], [5.108, 0.636, 14.322], [0.32, 9.485, 14.228], [3.296, 2.772, 21.68], [8.579, 0.364, 20.624], [5.054, 3.983, 14.369], [4.982, 8.112, 19.51], [1.699, 7.835, 18.122]]}, "run_times": ["melt and quench of 2 cells with the learned potential PET-MAD, 64 runs (175 atoms): 2,319 to 5,600 s each on 4 vCPUs (AMD EPYC, Intel Xeon).", "r²SCAN relaxation, 127 runs (175 atoms): 278 to 2,631 s each on 16 vCPUs (AMD EPYC, Intel Xeon).", "HSE06 single point, 4 runs (175 atoms): 526 to 1,227 s each on 16 vCPUs (AMD EPYC, Intel Xeon)."]}